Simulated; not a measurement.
{"formula": "LiEuO2", "space_group": "Pnma", "property": "relaxed structure and formation energy", "method": {"name": "r²SCAN", "program": "dft", "known_error": "On oxides and halides in our tests, it missed measured formation enthalpies by 0.07 eV per atom and volumes by 1% on average. Its competing phases and elements may have used one too. Put on one zero, their energies agreed within 0.13 meV per atom in nine of ten, but about one magnetic run in fifty ended in another state."}, "notes": ["A learned potential took the relaxation's first steps, and DFT finished it. No distortion of lower symmetry was looked for, except any that an order of spins or orbitals brings, so the crystal may be unstable against one.", "The hull is built from a list of measured and predicted phases of these elements, in the same method. Most of those were relaxed by a learned potential and then loosely by DFT, which in a few left the potential's cell as it was.", "A label such as O1 counts that element's sites, in the structure's order.", "The formation energy is relative to bcc Li, distorted bcc Eu (antiferromagnetic in r²SCAN) and O₂ molecules.", "A real form can lie above another if it is made at high pressure or temperature. DFT can also misrank two forms, as r²SCAN puts rutile above anatase, and hcp Co above bcc.", "r²SCAN puts Eu's filled 4f levels too high, which narrows the gap of a compound of divalent Eu or closes it, and its volume can be 5% too small. It also binds trivalent Eu too weakly, by about 0.6 eV for each Eu atom beyond its usual error, in our test against measurement.", "Beside the open 4f shell of trivalent Ce, Eu or Yb, the gap in r²SCAN usually opens at the 4f levels, and was 4 to 8 times too narrow in our tests on five oxides.", "r²SCAN can choose the wrong magnetic order, or give one to a crystal that really has none."], "caution": "Some of these results are doubtful; see the notes after them.", "structure": {"cell": {"a": 11.36, "b": 3.462, "c": 5.342}, "sites": [["Li", "4c", 0.0643, 0.25, 0.097], ["Eu", "4c", 0.3598, 0.25, 0.0466], ["O", "4c", 0.0289, 0.25, 0.7479], ["O", "4c", 0.1996, 0.25, 0.3045]], "relaxed_in": "r²SCAN", "before_relaxation": {"source": "a calculated one from the Materials Project", "space_group": "Pnma", "cell": {"a": 11.362, "b": 3.468, "c": 5.353}, "sites": [["Li", "4c", 0.0648, 0.25, 0.0971], ["Eu", "4c", 0.3602, 0.25, 0.047], ["O", "4c", 0.0286, 0.25, 0.7494], ["O", "4c", 0.1992, 0.25, 0.3046]]}}, "values": {"formation_energy_eV_per_atom": -2.688, "energy_above_hull_meV_per_atom": 15, "cohesive_energy_eV_per_atom": 5.05, "band_gap_eV": 0.12, "gap_is_direct": false, "least_direct_gap_eV": 0.32, "density_g_per_cm3": 6.04, "volume_Å3_per_atom": 13.13, "magnetic_order": "ferromagnetic", "kind_of_order_is_decided_in_this_method": true, "net_moment_μB_per_formula_unit": 6.0, "dimensions_of_bonding": 3, "is_polar": false, "nearest_neighbours_Å": {"Li–O": 1.89, "Eu–O": 2.26}, "neighbours": {"Li": "4 O (1 at 1.89, 1 at 1.91 and 2 at 2.19 Å, the nearest two 138° apart) [LiO₄ tetrahedron, uneven bonds, angles 100 to 138°]", "Eu": "6 O at 2.26 to 2.48 Å [EuO₆ octahedron, angles 82 to 100°]", "O1": "3 Li (1 at 1.91 and 2 at 2.19 Å) and 3 Eu (2 at 2.40 and 1 at 2.48 Å)", "O2": "1 Li at 1.89 Å and 3 Eu (2 at 2.26 and 1 at 2.28 Å)"}, "shortest_distances_of_other_pairs_Å": {"Li–Li": 2.49, "Li–Eu": 3.0, "Eu–Eu": 3.46}, "lowest_mixture_of_other_formulas": [{"formula": "Eu2O3", "space_group": "Ia-3", "share_of_atoms": 0.625, "formation_energy_eV_per_atom": -3.137}, {"formula": "Li2O", "space_group": "Fm-3m", "share_of_atoms": 0.375, "formation_energy_eV_per_atom": -1.982, "structure_is_from": "the Materials Project"}], "energy_above_that_mixture_meV_per_atom": 15}, "notes_on_the_results": {"notes": ["Through its 4 O, Li shares edges with 2 Li and 3 Eu, and corners with 2 Li (Li–O–Li 104°) and 6 Eu. Through its 6 O, Eu shares edges with 3 Li and 4 Eu, and corners with 6 Li and 4 Eu (Eu–O–Eu 126°).", "Another structure of this formula, one built by analogy in space group P2_1/c, lies 8 meV per atom below the crystal. That structure has a formation energy of −2.696 eV per atom and 11.7 Å³ per atom, and is listed with 16 atoms in its primitive cell. On its own mesh of k-points, that structure's gap is 0.1 eV in r²SCAN (a full calculation may find another magnetic order, and a gap that differs by about 1 eV).", "The relaxed crystal is itself among the listed phases, one from the Materials Project, and the Materials Project or the COD lists a sample in its space group.", "Its Eu has a moment of about 6 μB, which marks it as trivalent, or nearly so. The real trivalent ion has no moment in its ground state, since its orbital moment, which is left out here, cancels its spin. r²SCAN also puts its one empty majority-spin 4f level at or just above the Fermi level, which closes any real gap or makes it far too narrow.", "The band gap is indirect, from Γ to a point near k = (0, 0.46, 0). Both edges of the gap belong to the majority spin. The least direct gap within one spin lies at Γ. Here k is in the reciprocal axes of the conventional cell."]}, "run_times": {"relaxation_and_ground_state": ["r²SCAN single point, 8 runs (spin-polarised): from 17 s (16 atoms, 48 k-points) to 50 s (32 atoms, 96 k-points) on 4 vCPUs, summing to 4.4 min.", "r²SCAN single point, 9 runs (spin-polarised, light settings): from 10 s (16 atoms, 100 k-points) to 24 s (32 atoms, 48 k-points) on 16 vCPUs (AMD EPYC), summing to 2.4 min.", "r²SCAN relaxation (16 atoms, 100 k-points, spin-polarised, 6 steps): 46 s on 4 vCPUs (Intel Xeon 6975P-C).", "r²SCAN relaxation (32 atoms, 96 k-points, spin-polarised, 4 steps): 5 s on one H100 GPU.", "r²SCAN single point with band energies (16 atoms, 192 k-points, bands at 129 k-points, spin-polarised): 16 s on 16 vCPUs (AMD EPYC).", "r²SCAN single point with band energies (16 atoms, 192 k-points, bands at 12 k-points, spin-polarised): 56 s on 4 vCPUs (Intel Xeon Platinum 8488C).", "Together these used 67 vCPU-minutes and 5 s of an H100."]}}